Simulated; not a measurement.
{"formula": "HfGe2O6", "space_group": "C2/c", "property": "quasiparticle band gap", "method": {"name": "G₀W₀ from r²SCAN, without phonons or spin–orbit coupling, but for the values that name the coupling", "program": "dft", "known_error": "In our tests on 47 oxides of early transition metals, G₀W₀ from r²SCAN was nearly always too wide: by 0.3 eV on average against ten band gaps, and by 1.2 against 37 edges of absorption. With Ti, V or Cr that is probably partly because our basis is incomplete."}, "notes": ["For the gap with spin–orbit coupling, each band edge is moved as the coupling moves it in r²SCAN.", "Excitons absorb light below this gap: by some tens of meV in a covalent semiconductor, by up to several tenths of an eV in an oxide, and by 1 to 4 eV where molecular ions or separate groups, such as NO₂⁻ or VO₄³⁻, hold them.", "The DFT code gives the quasiparticle levels, and our own scripts extrapolate them in plane waves and k-points and interpolate them onto a denser mesh of k-points.", "Coordinates of k are in the reciprocal axes of the conventional cell."], "caution": "Some of these results are doubtful; see the notes after them.", "structure": {"cell": {"a": 10.187, "b": 9.296, "c": 5.649, "beta": 109.46}, "sites": [["Hf", "4e", 0, 0.107, 0.25], ["Ge", "8f", 0.2012, 0.417, 0.2505], ["O", "8f", 0.1147, 0.0627, 0.6298], ["O", "8f", 0.134, 0.4913, 0.953], ["O", "8f", 0.1456, 0.2405, 0.2303]], "relaxed_in": "r²SCAN", "starting_structure": "a calculated one from the Alexandria database"}, "values": {"band_gap_eV": 7.03, "gap_type": "indirect, but nearly direct", "valence_top_at": "zone-boundary point k = (1, 0, 0)", "conduction_bottom_at": "Γ", "least_direct_gap_eV": 7.07, "least_direct_gap_at": "Γ", "numerical_error_eV": 0.07, "quasiparticle_weight_at_valence_top": 0.78, "quasiparticle_weight_at_conduction_bottom": 0.84, "gap_between_the_same_states_in_r²SCAN_eV": 4.75, "gap_between_the_same_states_with_bare_exchange_eV": 15.0, "band_gap_with_spin_orbit_eV": 7.04, "least_direct_gap_with_spin_orbit_eV": 7.07}, "ground_state": {"method": "r²SCAN", "program": "dft", "energy_above_hull_meV_per_atom": 63, "band_gap_eV": 4.75, "band_gap_with_spin_orbit_eV": 4.75, "magnetic_order": "none"}, "notes_on_the_results": {"notes": ["Other k-points, in another valley or along a flat band, lie so near an edge in energy that whether the gap is direct is too close to tell. Taken at face value, the valence band is 0.02 eV lower at a point near k = (0.5, 0, 0.07) than at the zone-boundary point k = (1, 0, 0).", "On 24 k-points, with the screening and the empty bands cut off at 100 eV, G₀W₀'s gap is an unconverged 6.70 eV. Extrapolating the mesh, from 12 and 24 points, changes that by −0.01 eV. Extrapolating the basis, by runs with harder PAW files and cutoffs of up to 260 eV on a coarser mesh, and by a remainder that is fitted to higher cutoffs in small cells, changes it by +0.34 eV. The numerical error is about ±0.07 eV, mostly from the basis.", "Spin–orbit coupling changes r²SCAN's gap by under 0.02 eV."]}, "run_times": {"this_property": ["G₀W₀@r²SCAN quasiparticle energies with their ground state, 4 runs (18 atoms): from 10 s (2 k-points, 663 bands, 100 eV screening cutoff) to 55 s (2 k-points, 1,304 bands, 165 eV screening cutoff) on 4 vCPUs (AMD EPYC), summing to 2.1 min.", "G₀W₀@r²SCAN quasiparticle energies with their ground state, 2 runs (18 atoms): 29 s (24 k-points, 663 bands, 100 eV screening cutoff) and 35 s (2 k-points, 2,491 bands, 260 eV screening cutoff) on 16 vCPUs (AMD EPYC).", "r²SCAN single point with band energies (18 atoms, 36 k-points, bands at 9 k-points): 11 s on 4 vCPUs (AMD EPYC).", "r²SCAN+SOC single point with band energies (18 atoms, 36 k-points, with a search for the band edges over many further k-points): 15 s on 16 vCPUs (AMD EPYC).", "Together these used 30 vCPU-minutes."]}}